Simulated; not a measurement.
{"formula": "IrAgZn2", "space_group": "Fm-3m", "property": "relaxed structure and formation energy", "method": {"name": "r²SCAN", "program": "our DFT code", "known_error": "On alloys and other crystals with few anions or none in our tests, it missed measured formation enthalpies by 0.05 eV per atom and volumes by 1.5% on average. Its competing phases and elements may have used any of our builds. Put on one zero, their energies agreed within 0.13 meV per atom in nine of ten, but about one magnetic run in fifty ended in another state."}, "notes": ["A learned potential took the relaxation's first steps, and DFT finished it. No distortion of lower symmetry was looked for, except any that an order of spins or orbitals brings, so the crystal may be unstable against one.", "The values with spin–orbit coupling rest on a further run, with no atom moved. All the others leave it out. In our tests on six compounds, our DFT code and VASP differed by 0.01 eV per atom on average in the coupling's effect on the formation energy.", "The hull is built from a list of measured and predicted phases of these elements, in the same method. Most of those were relaxed by a learned potential and then loosely by DFT, which in a few left the potential's cell as it was.", "In our tests the cohesive energies of 22 transition metals missed by 0.4 eV per atom on average, and a compound carries its elements' errors in proportion.", "The states at the Fermi level are averaged over about 0.1 eV.", "The formation energy is relative to fcc Ir, fcc Ag and hcp Zn.", "Our list of phases has no other structure of this formula, so none was compared."], "values": {"formation_energy_eV_per_atom": -0.129, "energy_above_hull_meV_per_atom": 93, "cohesive_energy_eV_per_atom": 3.36, "band_gap_eV": 0.0, "states_at_fermi_level_per_eV_per_atom": 0.32, "unenhanced_sommerfeld_coefficient_mJ_per_K2_per_mol_of_atoms": 0.76, "density_g_per_cm3": 12.47, "volume_Å3_per_atom": 14.34, "magnetic_order": "none", "formation_energy_with_spin_orbit_eV_per_atom": -0.118, "band_gap_with_spin_orbit_eV": 0.0, "states_at_fermi_level_with_spin_orbit_per_eV_per_atom": 0.34, "dimensions_of_bonding": 3, "is_polar": false, "nearest_neighbours_Å": {"Ag–Zn": 2.65, "Ir–Zn": 2.65}, "neighbours": {"Ir": "8 Zn at 2.65 Å and 6 Ag at 3.06 Å", "Ag": "8 Zn at 2.65 Å and 6 Ir at 3.06 Å", "Zn": "4 Ag at 2.65 Å, 4 Ir at 2.65 Å and 6 Zn at 3.06 Å"}, "lowest_mixture_of_other_formulas": [{"formula": "Ir4Zn9", "space_group": "I4/mmm", "share_of_atoms": 0.65, "formation_energy_eV_per_atom": -0.305, "structure_is_from": "our own calculations"}, {"formula": "Ag", "share_of_atoms": 0.25}, {"formula": "IrZn", "space_group": "C2/m", "share_of_atoms": 0.1, "formation_energy_eV_per_atom": -0.24, "structure_is_from": "OQMD"}], "energy_above_that_mixture_meV_per_atom": 93}, "structure": {"cell": {"a": 6.122}, "sites": [["Ir", "4a", 0, 0, 0], ["Ag", "4b", 0.5, 0.5, 0.5], ["Zn", "8c", 0.25, 0.25, 0.25]], "relaxed_in": "r²SCAN", "before_relaxation": {"source": "a calculated one from the Alexandria database", "space_group": "Fm-3m", "cell": {"a": 6.205}, "sites": [["Ir", "4a", 0, 0, 0], ["Ag", "4b", 0.5, 0.5, 0.5], ["Zn", "8c", 0.25, 0.25, 0.25]]}}, "notes_on_the_results": {"notes": ["The relaxed crystal is itself among the listed phases, one built by analogy with a form of IrCuZn₂.", "No lower state came from starting with parallel spins."]}, "run_times": {"relaxation_and_ground_state": ["The learned potential PET-MAD, first guess at the structure, which DFT may not use (4 atoms): 9 s on 4 vCPUs (AMD EPYC).", "Our DFT code, r²SCAN single point, 4 runs (4 atoms): from 4 s (8×8×8 k-mesh, light settings) to 7 s (8×8×8 k-mesh, spin-polarised, light settings) on 4 vCPUs (Intel Xeon), summing to 22 s.", "Our DFT code, r²SCAN relaxation, 2 runs (4 atoms, 4 steps): 9 s (9×9×9 k-mesh) and 12 s (15×15×15 k-mesh) on 4 vCPUs (Intel Xeon).", "Our DFT code, r²SCAN single point with band energies (4 atoms, 9×9×9 k-mesh, bands at 132 k-points): 9 s on 4 vCPUs (Intel Xeon).", "Our DFT code, r²SCAN single point with density of states (4 atoms, 13×13×13 k-mesh): 7 s on 4 vCPUs (Intel Xeon).", "Our DFT code, r²SCAN+SOC single point with density of states (4 atoms, 13×13×13 k-mesh): 10 s on 16 vCPUs (Intel Xeon).", "Together these used 7.2 vCPU-minutes."]}}